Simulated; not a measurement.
{"formula": "CsMoSbO6", "space_group": "Ima2", "property": "electric field gradients and quadrupole couplings", "method": {"name": "r²SCAN", "program": "dft", "known_error": "In our tests on 74 crystals, 83 quadrupole couplings of various elements lay typically 10% from the measured ones, and within 25% four times in five, though small ones can be far off."}, "notes": ["The gradients are for atoms at rest. Vzz is the tensor's principal value of largest size. A coupling is the size of eQVzz/h, for the isotope's tabulated quadrupole moment Q (Stone, IAEA, INDC(NDS)-0833, 2021). A site's number counts its element's sites in the structure's order.", "Spin–orbit coupling is left out, which can move the gradients at and beside Sb. In our tests it moved some heavy elements' by next to nothing, and Bi's in Bi₂Se₃ by over half.", "The remaining notes are on the crystal's structure and ground state.", "The gap in r²SCAN is typically 20 to 30% too narrow, by our tests."], "values": {"sites": {"Cs": {"Vzz_1e21_V_per_m2": -3.69, "asymmetry": 0.55, "isotope": "133Cs", "quadrupole_coupling_size_MHz": 0.306, "highest_NQR_line_MHz": 0.064}, "Mo": {"Vzz_1e21_V_per_m2": 13.7, "asymmetry": 0.27, "isotope": "95Mo", "quadrupole_coupling_size_MHz": 7.26, "highest_NQR_line_MHz": 2.15}, "Sb": {"Vzz_1e21_V_per_m2": -6.51, "asymmetry": 0.32, "Vzz_axis": "at 18° to its shortest bond (to O)", "isotope": "121Sb", "quadrupole_coupling_size_MHz": 85.5, "highest_NQR_line_MHz": 25.2}, "O1": {"Vzz_1e21_V_per_m2": 11.7, "asymmetry": 0.58, "isotope": "17O", "quadrupole_coupling_size_MHz": 7.21, "highest_NQR_line_MHz": 2.04}, "O2": {"Vzz_1e21_V_per_m2": 1.47, "asymmetry": 0.06, "isotope": "17O", "quadrupole_coupling_size_MHz": 0.911, "highest_NQR_line_MHz": 0.273}, "O3": {"Vzz_1e21_V_per_m2": 7.37, "asymmetry": 0.38, "isotope": "17O", "quadrupole_coupling_size_MHz": 4.56, "highest_NQR_line_MHz": 1.33}, "O4": {"Vzz_1e21_V_per_m2": 8.76, "asymmetry": 0.06, "isotope": "17O", "quadrupole_coupling_size_MHz": 5.42, "highest_NQR_line_MHz": 1.63}}}, "structure": {"cell": {"a": 7.192, "b": 10.185, "c": 7.553}, "sites": [["Cs", "4b", 0.25, 0.1291, 0], ["Mo", "4b", 0.25, 0.7381, 0.2644], ["Sb", "4a", 0, 0, 0.4785], ["O", "4b", 0.25, 0.0745, 0.4772], ["O", "4b", 0.25, 0.6802, 0.481], ["O", "8c", 0.0651, 0.6279, 0.167], ["O", "8c", 0.0649, 0.6307, 0.7937]], "relaxed_in": "r²SCAN", "starting_structure": "a guess, made by putting other elements into another crystal's structure, and relaxing or resizing it with learned potentials"}, "ground_state": {"method": "r²SCAN", "program": "dft", "energy_above_hull_meV_per_atom": 0, "magnetic_order": "none"}, "notes_on_the_results": {"notes": ["By Löwdin's projections, Sb's p orbital along the axis of Vzz holds 0.58 electrons, and the two across it 0.57 each on average. These counts move charge from anions to cations, so they compare only between sites with like neighbours, and to about 0.03 electron. In our tests an imbalance of under 0.2 electron followed the gradient poorly."]}, "run_times": {"this_property": ["r²SCAN single point with electric field gradients (18 atoms, 144 k-points): 20 s on 4 vCPUs (AMD EPYC).", "r²SCAN single point (18 atoms, 144 k-points): 25 s on 4 vCPUs (AMD EPYC).", "Together these used 3.0 vCPU-minutes."]}}